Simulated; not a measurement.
{"formula": "BaHgSn", "space_group": "P6_3/mmc", "property": "Seebeck coefficient against doping and temperature", "of": {"carriers": "holes"}, "method": {"name": "Boltzmann equation at a constant relaxation time, on HSE06's bands with spin–orbit coupling, as our own script fitted them to its levels and r²SCAN's", "program": "The DFT code and BoltzTraP2 26.3.1", "known_error": "In our tests on five undoped semimetals at 300 K, it had the wrong sign in two, and missed the measured coefficients by 8 to 79 μV/K, while it gave another, Fe₂VAl, a false gap of about 1 eV. In later tests with the DFT code on ScAs and WSi₂, whose bands overlap by over 1 eV, it had the right signs, and missed their small coefficients by up to 7 μV/K. Our only test on a doped crystal whose bands overlap by over 0.1 eV in r²SCAN was Cu₃SbSe₄, which is really a semiconductor, and there it missed measured coefficients by up to 370 μV/K."}, "notes": ["BoltzTraP2 interpolated the bands from 300 k-points that symmetry leaves distinct, and misses further points near the edges by about 4 meV.", "Each mass is that of one parabolic band with as many holes and the same conductivity or Seebeck coefficient. Those are of the holes alone, and count the undoped crystal's own among them.", "The values without an axis are for grains of all orientations side by side.", "While one sign of carrier conducts, the coefficient depends on how the relaxation time changes with energy, and not on its length. The second set of values has scattering in proportion to the density of states, which in doped crystals missed measurements by more, nearly always falling short, and sometimes had the wrong sign. Among undoped semimetals it had the measured sign in CoSi, NbP, NbAs, TaAs and ScAs, but on r²SCAN's bands not in Fe₂VAl.", "Doping only moves the Fermi level in the static crystal's bands, which is crude at 10²¹ per cm³. Phonon drag and polarons are left out, and whether the crystal can be so doped or so heated isn't calculated."], "caution": "Some of these results are doubtful; see the notes after them.", "values": {"net_doping_per_cm3": [1e+18, 1e+19, 1e+20, 1e+21], "seebeck_coefficient_microvolt_per_K": {"300 K": [8, 10, 14, 24], "600 K": [-14, -11, 9, 46], "900 K": [-33, -30, -4, 68]}, "seebeck_coefficient_with_scattering_by_density_of_states_microvolt_per_K": {"300 K": [48, 44, 11, -20], "600 K": [44, 42, 16, -20], "900 K": [33, 32, 16, -22]}, "seebeck_coefficient_by_axis_microvolt_per_K": {"a": {"300 K": [8, 10, 12, 22], "600 K": [-14, -11, 7, 43], "900 K": [-32, -29, -4, 62]}, "c": {"300 K": [7, 14, 41, 47], "600 K": [-16, -10, 32, 89], "900 K": [-46, -42, -3, 136]}}, "conductivity_over_relaxation_time_1e18_per_ohm_m_s": {"300 K": [17, 17, 21, 56], "600 K": [20, 20, 21, 55], "900 K": [24, 23, 23, 52]}, "conductivity_over_relaxation_time_by_axis_1e18_per_ohm_m_s": {"a": {"300 K": [24, 25, 30, 79], "600 K": [28, 28, 29, 76], "900 K": [33, 33, 32, 72]}, "c": {"300 K": [2.6, 2.6, 4.1, 10], "600 K": [3.8, 3.8, 4.4, 11], "900 K": [5.1, 5.0, 5.1, 12]}}, "undoped_seebeck_coefficient_microvolt_per_K": {"300 K": 7, "600 K": -15, "900 K": -33}, "undoped_seebeck_coefficient_with_scattering_by_density_of_states_microvolt_per_K": {"300 K": 48, "600 K": 44, "900 K": 33}, "undoped_seebeck_coefficient_by_axis_microvolt_per_K": {"a": {"300 K": 7, "600 K": -15, "900 K": -32}, "c": {"300 K": 6, "600 K": -17, "900 K": -47}}, "undoped_conductivity_over_relaxation_time_1e18_per_ohm_m_s": {"300 K": 17, "600 K": 20, "900 K": 24}, "undoped_conductivity_over_relaxation_time_by_axis_1e18_per_ohm_m_s": {"a": {"300 K": 24, "600 K": 28, "900 K": 33}, "c": {"300 K": 2.6, "600 K": 3.8, "900 K": 5.1}}, "undoped_carriers_of_each_sign_per_cm3": {"300 K": 3.6e+19, "600 K": 6.2e+19, "900 K": 1e+20}, "fermi_level_below_the_valence_band_top_eV": {"300 K": [0.06, 0.06, 0.15, 0.59], "600 K": [0.08, 0.08, 0.15, 0.58], "900 K": [0.1, 0.11, 0.16, 0.55]}, "conductivity_mass_in_electron_masses": {"300 K": [0.11, 0.12, 0.16, 0.5], "600 K": [0.16, 0.16, 0.2, 0.52], "900 K": [0.22, 0.22, 0.25, 0.55]}, "seebeck_mass_in_electron_masses": {"300 K": [0.36, 0.35, 0.23, 0.79], "600 K": [0.29, 0.29, 0.23, 0.77], "900 K": [0.28, 0.28, 0.27, 0.79]}, "highest_power_factor_over_relaxation_time_1e10_W_per_m_K2_s": {"300 K": 3.2, "600 K": 11, "900 K": 24}, "doping_at_that_power_factor_per_cm3": {"300 K": 1e+21, "600 K": 1e+21, "900 K": 1e+21}, "seebeck_coefficient_at_that_power_factor_microvolt_per_K": {"300 K": 24, "600 K": 46, "900 K": 68}, "overlap_of_these_bands_eV": 0.28}, "structure": {"cell": {"a": 4.944, "c": 9.69}, "sites": [["Ba", "2a", 0, 0, 0], ["Hg", "2c", "1/3", "2/3", 0.25], ["Sn", "2d", "1/3", "2/3", 0.75]], "relaxed_in": "r²SCAN", "starting_structure": "a measured one from the Crystallography Open Database"}, "ground_state": {"method": "r²SCAN", "program": "dft", "energy_above_hull_meV_per_atom": 0, "magnetic_order": "none"}, "notes_on_the_results": {"notes": ["The bands are r²SCAN's, corrected by a fit to HSE06's own levels at 62 k-points. Near the edges the fit misses a point that is left out of it by about 22 meV, on average.", "The bands have an overlap of 0.28 eV, against an overlap of 0.21 eV in r²SCAN with spin–orbit coupling. A narrow gap or an overlap can change much with the method, and these results with it.", "Within 0.3 eV of their top, the valence bands have maxima at a point near k = (0.05, 0.01, 0) (one valley). Here k is in the reciprocal axes of the conventional cell. Near the valence band's top the fit misses one of HSE06's own levels by 105 meV, so a valley there may be only the fit's, and the holes' masses and coefficients may be well off. Valleys with a barrier of under 15 meV between them count as one.", "If the real crystal has a gap, even HSE06 may leave it too narrow or closed, since the structure was relaxed without one, which can move the bonds that set it.", "The undoped crystal's own electrons and holes change the coefficient by 10 μV/K or more up to 10²⁰ per cm³ at 300 K, up to 10²⁰ at 600 K and up to 10²⁰ at 900 K, and the second set's often at heavier doping and lower temperature too. Those values, of which some even have their sign reversed, hang on the overlap, and on giving electrons and holes the same relaxation time.", "The undoped values hang on the overlap, and the coefficient above all on the assumption that electrons and holes have the same relaxation time. At 600 and 900 K the two sets disagree even in its sign, so the bands alone don't settle it.", "The highest power factor is sought among the dopings of 10¹⁷ to 10²¹ per cm³ that give the coefficient the carriers' own sign, and leave the Fermi level within 0.5 eV of the overlap. At 300, 600 and 900 K it is still rising at one of those limits. At 300, 600 and 900 K its coefficient is under 100 μV/K in size, so the carriers' own conduction of heat would leave a poor thermoelectric."]}, "run_times": {"this_property": ["r²SCAN+SOC single point with band energies, 5 runs (6 atoms, 405 k-points): from 10 s (bands at 8 k-points) to 32 s (bands at 134 k-points) on 16 vCPUs (AMD EPYC), summing to 1.8 min.", "Gaussian-process model of a hybrid's correction to the bands, 5 runs: 1 to 2 s each on 4 vCPUs (AMD EPYC), summing to 8 s.", "HSE06+SOC single point with band energies, 4 runs (6 atoms, 32 k-points, light settings): from 98 s (bands at 18 k-points) to 2.2 min (bands at 12 k-points) on 16 vCPUs (AMD EPYC), summing to 7.4 min.", "BoltzTraP2, band interpolation and Boltzmann transport (6 atoms, 9 bands, 300 irreducible k-points): 13 s on 4 vCPUs (AMD EPYC).", "BoltzTraP2, band interpolation and search for valleys (6 atoms, 9 bands, 300 irreducible k-points): 10 s on 4 vCPUs (AMD EPYC).", "Together these used 2.5 vCPU-hours."]}}